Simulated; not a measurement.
{"material": "amorphous Si₆₉P₂₁Sr₁₀ oxide", "nominal_atomic_percent": {"O": 66.72, "P": 6.99, "Si": 22.96, "Sr": 3.33}, "how_its_cells_were_made": "The learned potential PET-MAD-S 1.6 cooled 6 melts of about 101 atoms (starting temperature 4000 to 4500 K) at 88 to 98 K/ps, with its pressure corrected to DFT's, to 45% of their starting temperature, and then to 300 K in a few ps. VASP, in r²SCAN+rVV10 without spin, then relaxed each glass's atoms and volume at 0 K. Springs kept the hot anions from pairing. So fast a quench leaves more disorder than a real glass has, and the composition may really crystallise or unmix.", "cell": "Number 5 of 6. One cell's values scatter about the glass's.", "atoms_in_the_cell": {"O": 69, "P": 8, "Si": 23, "Sr": 3}, "structure": {"method": "A learned potential's quench, last relaxed in r²SCAN+rVV10 by our DFT code.", "cubic_cell_side_angstrom": 11.193, "positions_angstrom": {"O": [[6.42, 6.16, 9.29], [10.42, 3.49, 3.55], [1.36, 3.04, 7.6], [1.55, 6.55, 4.09], [4.68, 10.24, 4.23], [1.3, 6.99, 1.64], [8.22, 2.61, 4.68], [2.64, 6.98, 6.79], [7.42, 9.68, 6.4], [8.08, 7.34, 4.35], [3.26, 8.49, 1.39], [0.83, 5.54, 7.9], [5.29, 5.83, 4.71], [7.68, 3.77, 9.35], [9.74, 2.18, 9.84], [2.48, 8.76, 3.71], [7.5, 6.48, 6.82], [2.0, 4.16, 3.44], [8.25, 7.14, 1.62], [5.23, 4.16, 10.48], [0.71, 4.76, 5.58], [9.4, 8.42, 8.64], [0.67, 8.06, 7.77], [8.27, 9.55, 10.8], [2.73, 9.86, 10.58], [4.93, 6.01, 7.22], [9.9, 10.02, 2.1], [9.82, 5.35, 1.83], [2.82, 10.08, 6.06], [4.03, 1.17, 5.62], [1.25, 10.11, 1.47], [10.41, 3.02, 6.14], [9.71, 4.72, 10.69], [9.12, 2.81, 1.33], [7.53, 9.31, 2.72], [6.75, 2.56, 6.8], [8.05, 0.53, 2.58], [4.45, 2.03, 0.55], [3.56, 10.91, 1.55], [3.13, 2.93, 9.57], [0.5, 3.69, 1.29], [10.41, 11.1, 8.96], [10.8, 9.08, 10.93], [7.14, 10.54, 8.84], [5.02, 10.64, 7.34], [2.8, 0.84, 7.95], [8.97, 5.04, 5.16], [9.09, 10.28, 4.36], [10.11, 4.18, 8.2], [4.33, 7.94, 5.38], [9.89, 7.22, 6.29], [9.38, 7.02, 10.71], [8.56, 0.8, 6.32], [7.12, 0.61, 11.02], [7.35, 5.21, 0.33], [6.55, 0.84, 4.89], [4.83, 1.41, 3.04], [0.97, 1.59, 9.77], [2.37, 1.99, 2.15], [5.95, 7.22, 2.76], [2.29, 6.92, 9.29], [2.94, 4.15, 0.75], [5.55, 4.68, 2.48], [10.72, 0.51, 0.22], [3.7, 6.37, 2.8], [5.79, 9.63, 10.75], [10.13, 9.8, 6.59], [3.14, 5.07, 5.38], [5.92, 8.29, 8.05]], "P": [[2.68, 9.8, 0.87], [7.0, 10.45, 10.43], [8.6, 10.42, 2.9], [10.71, 0.98, 9.9], [1.81, 5.17, 4.62], [7.46, 1.8, 5.78], [5.14, 5.93, 3.18], [1.66, 6.83, 7.92]], "Si": [[8.6, 6.51, 5.63], [2.37, 7.42, 2.72], [3.53, 9.23, 4.84], [1.95, 3.55, 1.94], [0.16, 4.05, 7.1], [10.16, 3.76, 1.96], [5.01, 0.61, 4.46], [9.42, 8.56, 10.24], [8.79, 10.43, 5.96], [8.83, 5.9, 0.63], [10.94, 10.23, 0.86], [7.51, 7.67, 2.88], [4.09, 6.38, 5.87], [10.33, 8.38, 7.32], [6.26, 6.71, 7.77], [3.77, 1.27, 1.82], [3.63, 0.1, 6.79], [6.69, 4.79, 10.13], [9.32, 3.72, 9.51], [2.06, 2.09, 8.66], [6.36, 9.8, 7.64], [9.57, 3.56, 4.9], [3.93, 3.33, 10.9]], "Sr": [[0.66, 5.92, 10.95], [6.94, 2.4, 1.57], [4.31, 7.91, 10.29]]}}, "density": {"method": "The volume that VASP's r²SCAN+rVV10 gave after the learned potential's quench.", "known_error": "It was 4% from the measured density (root mean square) in 45 oxide glasses and dense films.", "g_per_cm3": 2.68}, "thermal_conductivity": {"method": "Calculated by the harmonic theory of Allen and Feldman, in r²SCAN+rVV10 without spin, by our plane-wave PAW DFT code. That relaxed the cell's atoms again at its volume, to 0.003 eV/Å, and found its force constants by perturbation theory, at 500 eV and Γ. They were interpolated to 4×4×4 wavevectors, with the long-ranged forces of the Born charges. A mode's diffusivity sums its couplings to the others by the heat flux, and we gave that sum's delta function a Gaussian's standard deviation of 1.4 meV, which is four spacings of the lower half of the modes. The modes have Bose–Einstein statistics, and the structure is frozen at every temperature. Anharmonicity, the long free paths of sound waves, any electrons' heat and a film's interfaces are left out.", "known_error": "It usually reads low, and it failed its check on films. For about 55 bulk oxide glasses at room temperature, it gave a median 0.8 of the measured value, and 0.65 to 1.1 for eight in ten. About a quarter of those were measured as diffusivities, which we multiplied by our own heat capacities. For 19 oxide and nitride films the median was 0.8 too, but that range was 0.5 to 1.6, and it predicted the changes between one laboratory's films no better than assuming none. In–Zn and In–Ga–Zn oxides read 0.45 to 0.75, and no oxide of Hf or Zr could be checked. Other temperatures are nearly unchecked, and the cold values can be much lower still, as Si₃N₄'s was at 100 K.", "at_300_k_w_per_m_k": 0.902, "along_x_y_and_z_at_300_k_w_per_m_k": [0.855, 0.856, 0.994], "by_temperature_w_per_m_k": {"100 K": 0.461, "150 K": 0.63, "200 K": 0.749, "250 K": 0.836, "300 K": 0.902, "400 K": 0.993, "500 K": 1.05, "600 K": 1.09}}, "dielectric_response": {"method": "Perturbation theory in r²SCAN+rVV10 by our DFT code, on a shifted 2×2×2 mesh, with the ions' part from the harmonic modes at Γ. One soft mode can dominate that part in a cell.", "known_error": "These weren't themselves checked against measurements. In 356 oxide cells both constants were a median 2% above those of a method in VASP, whose static constant erred by about 25% against measured oxides. That one was 1.6 to 1.8 times too high for five of nine films with much La or Zr, and only 0.4 to 0.6 of the four highest measured constants, those of Nb₂O₅, SrTa₂O₆, LaLuO₃ and a bismuth borate.", "electronic_dielectric_constant": 2.36, "static_dielectric_constant": 5.65, "mean_born_charges_e": {"O": -1.65, "P": 3.51, "Si": 3.39, "Sr": 2.5}}, "run_times": ["r²SCAN+rVV10 relaxation, perturbation theory with a field and Allen–Feldman sums in our DFT code (103 atoms): 463 s on 16 vCPUs (AMD EPYC)."]}